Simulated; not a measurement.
{"formula": "MnP2", "space_group": "Pnnm", "property": "a calculation that gave no result", "of": {"calculation": "magnetocrystalline anisotropy", "settings": {"functional": "r2SCAN", "self-consistent": false}}, "method": {"name": "magnetocrystalline anisotropy, for the crystal as relaxed in r²SCAN", "program": "dft"}, "notes": ["The remaining notes are on the crystal's structure and ground state.", "r²SCAN can give a metal moments that are too large, or that the real one lacks, and can choose the wrong order."], "caution": "The crystal's structure or ground state is in some doubt; see the notes after the results.", "structure": {"cell": {"a": 5.079, "b": 5.846, "c": 2.743}, "sites": [["Mn", "2a", 0, 0, 0], ["P", "4g", 0.167, 0.3747, 0]], "relaxed_in": "r²SCAN", "starting_structure": "a calculated one from the Materials Project"}, "ground_state": {"method": "r²SCAN", "program": "dft", "energy_above_hull_meV_per_atom": 46, "magnetic_order": "antiferromagnetic"}, "notes_on_the_results": {"notes": ["The anisotropy is not settled, since the spins' response to spin–orbit coupling comes out unstable. An unstable response may be the method's fault, or the calculated collinear order may be no minimum.", "The remaining notes are on the crystal's structure and ground state.", "Learned potentials relaxed some other structures of this formula and put them higher, and DFT didn't calculate them, so one may still be lower.", "In its magnetic order, a distortion strains the crystal by up to 0.4% and shifts atoms by up to 0.01 Å, which is averaged out in the structure that is given."]}, "run_times": {"this_calculation": ["r²SCAN single point with force-theorem magnetic anisotropy, stopped by an error, 3 runs (12 atoms, 252 k-points, spin-polarised): 37 to 73 s each on 16 vCPUs (AMD EPYC), summing to 2.5 min."]}}